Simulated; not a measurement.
{"formula": "NaCdAuTe2", "space_group": "Pccm", "property": "spin–orbit splittings at the band edges", "method": {"name": "r²SCAN with spin–orbit coupling", "program": "dft", "known_error": "In our tests on 11 semiconductors with no atom heavier than tellurium, r²SCAN's split-off energies were typically 5% under the measured ones (in Carrier and Wei, arXiv:cond-mat/0403409), while its gaps are usually too narrow, and its spin splittings have had only one test against measurement (Sakano et al., arXiv:1205.3005)."}, "notes": ["The bands, and so the gap, were made self-consistent with spin–orbit coupling, with no atom moved.", "The crystal has an inversion, which with time reversal keeps every level twofold, so no band's spins are split.", "Coordinates of k are in the reciprocal axes of the conventional cell.", "The remaining notes are on the crystal's structure and ground state.", "The gap in r²SCAN+rVV10 is typically 20 to 30% too narrow, by our tests.", "With spin–orbit coupling a gap in r²SCAN+rVV10 is usually too narrow, so it needn't be nearer the real one than the gap without."], "caution": "Some of these results are doubtful; see the notes after them.", "values": {"r²SCAN_gap_without_the_coupling_eV": 1.48, "r²SCAN_gap_with_the_coupling_eV": 1.21, "valence_top_at": "zone-boundary point k = (0, 0.5, 0)", "conduction_bottom_at": "Γ", "valence_spin_splitting_meV": 0, "valence_spin_splitting_coefficient_α_eV_Å": 0, "conduction_spin_splitting_meV": 0, "conduction_spin_splitting_coefficient_α_eV_Å": 0}, "structure": {"cell": {"a": 5.243, "b": 7.357, "c": 7.686}, "sites": [["Na", "2e", 0, 0, 0.25], ["Cd", "2h", 0.5, 0.5, 0.25], ["Au", "2d", 0.5, 0, 0], ["Te", "4q", 0.2182, 0.2928, 0]], "relaxed_in": "r²SCAN+rVV10", "starting_structure": "a calculated one from the Alexandria database"}, "ground_state": {"method": "r²SCAN+rVV10", "program": "dft", "energy_above_hull_meV_per_atom": 42, "magnetic_order": "none"}, "notes_on_the_results": {"notes": ["Without the coupling, the valence edge at the zone-boundary point k = (0, 0.5, 0) has three levels within 526 meV. With it, the second pair of levels there lies 410 meV lower than the first, and the third 775 meV lower. The closest fit to one threefold level has a split-off energy of 475 meV, with the reverse of the coupling's sign in p orbitals. That doesn't count as a value, since levels so far apart may be unrelated, and fit by chance.", "Without the coupling, the conduction edge isn't a threefold level that lies clear of the other bands, so it gets no split-off energy."]}, "run_times": {"this_property": ["r²SCAN single point, 2 runs (10 atoms): 10 s (45 k-points) and 26 s (128 k-points) on 4 vCPUs (Intel Xeon).", "r²SCAN single point with band energies (10 atoms, 45 k-points, bands at 72 k-points): 10 s on 16 vCPUs (Intel Xeon).", "r²SCAN single point with band energies, 2 runs (10 atoms, 45 k-points): 9 s (bands at 7 k-points) and 19 s (bands at 27 k-points) on 4 vCPUs (Intel Xeon).", "r²SCAN+SOC single point with band energies (10 atoms, 45 k-points, with a search for the band edges over many further k-points): 8 s on 16 vCPUs (AMD EPYC).", "Together these used 9.1 vCPU-minutes."]}}